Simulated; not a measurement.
{"formula": "Fe2ZrI8", "space_group": "C2/m", "property": "magnetic ground state among collinear orders", "method": {"name": "r²SCAN+U+rVV10 (U = 2.5 eV on Fe)", "program": "dft", "known_error": "On oxides and halides with a U in our tests, it told rightly whether a magnet has a net moment or is an antiferromagnet in 158 of 184, missed measured ordered moments by 0.3 μB on average, and gave an order to 10 of 11 that really have none. Its competing phases and elements may have used any of our builds. Put on one zero, their energies agreed within 0.13 meV per atom in nine of ten, but about one magnetic run in fifty ended in another state."}, "notes": ["The moments are spins alone, and a site's is that within a sphere whose radius is about 0.4 of its atom's shortest bond.", "The values with spin–orbit coupling rest on a further run, with no atom moved and the spins started along c. All the others leave it out.", "In our tests on five chlorides and bromides, the gap in r²SCAN with a U was up to 1.5 eV too narrow.", "With spin–orbit coupling a gap in r²SCAN+U+rVV10 is usually too narrow, so it needn't be nearer the real one than the gap without."], "caution": "Some of these results are doubtful; see the notes after them.", "structure": {"cell": {"a": 13.664, "b": 8.541, "c": 10.236, "beta": 134.02}, "sites": [["Fe", "4i", 0.0135, 0, 0.6674], ["Zr", "2a", 0, 0, 0], ["I", "4i", 0.2136, 0, 0.679], ["I", "4i", 0.2794, 0, 0.3114], ["I", "8j", 0.0385, 0.2493, 0.8425]], "relaxed_in": "r²SCAN+U+rVV10 (U = 2.5 eV on Fe)", "starting_structure": "a calculated one from the Alexandria database"}, "values": {"magnetic_order": "antiferromagnetic", "kind_of_order_is_decided_in_this_method": true, "net_moment_μB_per_formula_unit": 0.0, "site_moments_μB": {"Fe": [3.56, -3.56]}, "with_spin_orbit": {"sizes_of_spin_moments_μB": {"Fe": 3.55}}, "without_it_on_the_same_k_points": {"sizes_of_spin_moments_μB": {"Fe": 3.56}}, "list_of_orders": [{"order": "the ground state's order (spins opposed in all of the Fe–Fe pairs at 3.20 Å, none at 6.76 Å, all at 6.88 Å and none at 7.02 Å)", "energy_meV_per_magnetic_atom": -35}, {"order": "spins opposed in all of the Fe–Fe pairs at 3.20 Å, none at 6.76 Å, none at 6.88 Å and all at 7.02 Å", "energy_meV_per_magnetic_atom": -34}, {"order": "spins opposed in all of the Fe–Fe pairs at 3.20 Å, half at 6.76 Å, half at 6.88 Å and none at 7.02 Å", "energy_meV_per_magnetic_atom": -34}, {"order": "spins opposed in all of the Fe–Fe pairs at 3.20 Å, all at 6.76 Å, all at 6.88 Å and all at 7.02 Å", "energy_meV_per_magnetic_atom": -34}, {"order": "parallel spins", "energy_meV_per_magnetic_atom": 0}]}, "ground_state": {"method": "r²SCAN+U+rVV10", "program": "dft", "energy_above_hull_meV_per_atom": 51}, "notes_on_the_results": {"notes": ["By their coarse meshes of k-points, the list's energies can be several meV off.", "The crystal's relaxation moved far from the starting structure.", "Spins are opposed in all of the Fe–Fe pairs at 3.18 Å. The spins form (001) layers 2.5 to 4.9 Å apart, two up and two down.", "This is the lowest state found from 18 collinear starts. The list's distances and energies, per Fe, are from rougher runs with fewer k-points, on the structure relaxed from parallel spins. With the two compared states relaxed and with the full k-points, this state lies 36 meV per Fe below parallel spins. The list leaves out further states, from −34 up.", "The electrons with a U may settle in several states, and this is the lowest that a search found in this cell.", "The ground state's band edges weren't searched for again with spin–orbit coupling, so its gap with that may be too wide."]}}